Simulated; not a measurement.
{"formula": "ScHfN2", "space_group": "R-3m", "property": "surface energy and work function", "of": {"face": "(1 0 -1 1)", "termination": "half a plane of Sc, with N at 0.67 Å beneath it as cut"}, "method": {"name": "r²SCAN on a slab", "program": "dft", "known_error": "In our r²SCAN tests, work functions were 0.2 eV too low on average and up to 0.7 (37 faces of 16 crystals), and five elements' mean surface energies within 21% of measurement; compounds' are untested."}, "notes": ["The surface stress is rough: in our test on one face of a metal, it went from 0.8 to 1.9 N/m with the mesh and the thickness.", "The cut leaves half of one plane on each side, and a face that ends in a whole plane can have very different values.", "The slab is bare and stoichiometric. A learned potential (PET-OMat) chose its cut and starting positions, from which r²SCAN relaxed it. A reconstruction may have been missed, and no other thickness was tried.", "The values leave out spin–orbit coupling."], "structure": {"cell": {"a": 3.188, "c": 15.632}, "sites": [["Sc", "3a", 0, 0, 0], ["Hf", "3b", 0, 0, 0.5], ["N", "6c", 0, 0, 0.2484]], "relaxed_in": "r²SCAN", "starting_structure": "a calculated one, made by putting other elements into a structure from the Materials Project or the Crystallography Open Database and relaxing it with the learned potential PET-OMat", "slab": {"atoms": 48, "thickness_A": 16.3, "surface_cell": {"a": 5.53, "b": 6.38, "gamma": 73.2}}}, "values": {"surface_energy_J_per_m2": 2.57, "work_function_eV": 2.83, "tensile_surface_stress_averaged_over_directions_N_per_m": 0.9, "outer_atoms_move_out_from_slab_middle_A": {"Sc": -0.15}}, "ground_state": {"method": "r²SCAN", "program": "dft", "energy_above_hull_meV_per_atom": 0, "magnetic_order": "none"}, "notes_on_the_results": {"notes": ["The cut breaks 17.8 Sc–Hf (3.19 Å), 17.8 Sc–N (2.27 Å), 17.8 Sc–Sc (3.19 Å), 11.9 Hf–Hf (3.19 Å) and 11.9 Hf–N (2.24 Å) bonds per nm², for the two new faces together.", "Another cut of this face gives 2.53 J/m², as the mean of its two sides."]}, "run_times": {"this_property": ["The learned potential PET-OMat, first guess at the structure, which DFT may not use (4 atoms): 9 s on 4 vCPUs (AMD EPYC).", "The learned potential PET-OMat, screening and relaxations of candidate slabs, 3 runs (at most 112 atoms): from 22 s (1 face) to 98 s (13 faces) on 16 vCPUs, summing to 2.5 min.", "r²SCAN relaxation in a fixed cell (28 atoms, 72 k-points, cell with vacuum, 6 steps): 2.1 min on 4 vCPUs (Intel Xeon Platinum 8124M).", "r²SCAN single point, 2 runs: 34 s (4 atoms, 4,437 k-points) and 3.4 min (28 atoms, 153 k-points, cell with vacuum) on 4 vCPUs (Intel Xeon).", "r²SCAN relaxation in a fixed cell, 3 runs (cell with vacuum): from 28 s (24 atoms, 84 k-points, 5 steps) to 86 s (48 atoms, 42 k-points, 6 steps) on 16 vCPUs (AMD EPYC), summing to 3.0 min.", "r²SCAN single point, 5 runs: from 18 s (8 atoms, 2,160 k-points) to 1.9 min (48 atoms, 90 k-points, cell with vacuum) on 16 vCPUs (AMD EPYC), summing to 4.3 min.", "r²SCAN single point (4 atoms, 4,080 k-points): 57 s on 4 vCPUs (AMD EPYC).", "Together these used 3.1 vCPU-hours.", "These runs were for 4 cuts of its faces together."]}}